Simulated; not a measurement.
{"molecule": "Ta(NMe2)", "what": "How (dimethylamido)tantalum ionises, takes up an electron and breaks into ions, in the gas", "formula": "C2H6NTa", "ligands": {"NMe2": "dimethylamido"}, "about": "Each species is calculated as one molecule in vacuum, in its lowest form found. Molecules are chosen to fill series, and some have never been made.", "series": ["The ions of M(NMe2), in the gas", "The ions of TaX, in the gas", "The ions of TaClₙ(NMe2), in the gas", "The ions of Ta(NMe2)ₙ, in the gas", "Ions by the loss of NMe2 from M(NMe2), in the gas", "Ions by the loss of X from TaX, in the gas", "Ions by the loss of NMe2 from TaClₙ(NMe2), in the gas", "Ions by the loss of NMe2 from Ta(NMe2)ₙ, in the gas"], "method": {"program": "PySCF 2.15.1, with density fitting. Our own code converges most of its orbitals, by direct minimisation, moves the atoms, and does some of its sums in a faster order.", "structures": "Relaxed in ωB97X-D3(BJ) and def2-TZVP (def2-SVP on C and H past 12 atoms), with core potentials beyond Kr, and with diffuse s and p functions for an anion. Differences of its forces gave the harmonic vibrations. Hirshfeld's charges and spins rest on spherical, spin-restricted Hartree–Fock atoms in their ground configurations, with fractional fillings.", "search": "A neutral's shapes, conformers and spins were searched with the learned potential OrbMol-v2, and then with DFT. Each ion was relaxed in its likely spins, first in def2-SVP, from the neutral's structure, from forms that the potential proposed and, with up to 8 atoms, from stretched and bent ones. NMe2⁺ also started with a hydrogen moved on to the radical's N, O or S. An ion is given in the lowest form that any start reached, even if its bonds changed. Other isomers weren't searched for, and may lie lower.", "energies": "Differences of single points on those structures, with all electrons and scalar relativity (X2C), in x2c-TZVPPall with diffuse s, p and d functions (on H, x2c-TZVPall with a diffuse s). Each electronic state is the lowest found in ωB97X-D3(BJ), and the other methods start from it. Open shells are unrestricted, and so is a singlet where that was found to lower it. The main method is ωB97M-V, whose VV10 term is added after convergence, and B2GP-PLYP is a double hybrid. Each species has the spin that is lowest in ωB97M-V, unless all three other functionals put another lower. PBE0, and r²SCAN more so, tend to spread a hole or an extra electron too widely, which makes such ions too stable. An anion counts only if it holds its electron, in ωB97M-V and at its own structure, since the energy of one that doesn't depends on the basis.", "CCSD(T)": "On BHandHLYP's determinant of the same state, in x2c-QZVPPall with diffuse s to f functions (on H, x2c-TZVPPall with diffuse s and p). The empty orbitals are cut to the natural ones with fillings over about 10⁻⁴, and MP2 adds the rest. The valence is correlated, with the outer core of groups 1 to 12 and the filled d shell of groups 13 and 14. It isn't extrapolated to a complete basis.", "shared_terms": "Every method's value includes the same spin–orbit shift, from two-component X2C with Boettger's screening, in a split-valence basis, with 30% exact and 70% non-collinear Slater exchange, whose spin part is scaled where a transition metal's spin would otherwise change. In tests that scaling itself lowered a state by up to 0.14 eV (2% of an ionisation energy), and which states had it isn't recorded. The shift can also miss much of a degenerate level's lowering, which matters most in small radicals of heavy metals. Adiabatic values and thresholds are for 0 K, with the same unscaled zero-point energies. Vertical ones have none. An affinity is positive where the anion lies below the neutral.", "neutrals_whose_search_was_refined_in_PBE0-D3(BJ)_in_dft": ["Ta(NMe2)", "NMe2"]}, "checks_against_measurements": ["On 24 measured vertical ionisation energies of transition metals' compounds (d⁰ and d¹⁰ halides and oxides, metallocenes and two carbonyls), ωB97M-V is off by a mean of 0.22 eV (2.3%), which passes the limit of 5% that was set beforehand, as do its trends. It had no case like this one, so this counts as unchecked.", "On 23 measured adiabatic ionisation energies of transition metals' compounds (small oxides, carbonyls, Cp compounds and three monofluorides), ωB97M-V is off by a mean of 0.22 eV (2.9%), which passes the limit of 5% that was set beforehand, as do its trends. It had no case like this one, so this counts as unchecked.", "On 36 measured adiabatic electron affinities of transition metals' compounds (mostly oxides and carbonyls, with only two halides), ωB97M-V is off by a mean of 0.20 eV (9.8%), which passes the limit of 12% that was set beforehand, as do its trends. It had no case like this one, so this counts as unchecked.", "On 14 measured vertical detachment energies (two thirds of them of metal halides' closed-shell anions), ωB97M-V is off by a mean of 0.13 eV (2.7%), but that is too few to judge. It gave no value for 1 more. Its mean signed error is -2.0%, and its largest is 0.22 eV. Its differences between related molecules are 17% off, and 5 of the 5 that are clearly not zero have the right sign. The other methods' mean errors are PBE0-D3(BJ) 11.1% on 14, r²SCAN-D4 15.0% on 14, B2GP-PLYP-D3(BJ) 5.4% on 14, CCSD(T) 1.2% on 14.", "On 16 measured thresholds of dissociative ionisation (of halomethanes, three hydrides and three carbonyls), ωB97M-V is off by a mean of 0.25 eV (2.1%), which passes the limit of 3% that was set beforehand, as do its trends. It had no case like this one, so this counts as unchecked.", "Vertical affinities and the other thresholds have no check of their own."], "check_of_the_search": "120 of these molecules, of up to 25 atoms, were drawn at random and calculated again from other starts, with twice the search. Of 63 main-group ones, 59 kept their ionisation energies and adiabatic affinity within 0.05 eV (about 0.5% of an ionisation energy), and in 1 a value changed by over 0.2 eV or only one search found the ion. Of 57 with a transition metal, 54 kept their ionisation energies and adiabatic affinity within 0.05 eV (about 0.5% of an ionisation energy), and in none a value changed by over 0.2 eV or only one search found the ion.", "check_in_a_second_code": "Psi4 1.11 repeated ωB97M-V's single points for 56 small molecules drawn at random, from its own first guess and with no search for the electronic state. Of 99 adiabatic ionisation energies and affinities, 88 agree within 0.02 eV (about 0.2% of an ionisation energy, or 1% of an affinity), and 9 differ by over 0.1 eV. In 8 of those Psi4's total energies are the higher, as they would be if it stopped in a higher state. The median difference is 0.3 meV. ", "doubts": ["One determinant may give only part of the spin–orbit lowering of the free Ta, so thresholds that produce it may be too high.", "One determinant may give only part of the spin–orbit lowering of the free Ta⁺, so thresholds that produce it may be too high.", "One determinant may give only part of the spin–orbit lowering of the free Ta⁻, so thresholds that produce it may be too high.", "Some of these results are doubtful; see the notes after them."], "ionisation": {"vertical_ionisation_energy": {"eV": {"ωB97M-V": 6.73, "PBE0-D3(BJ)": 6.43, "r²SCAN-D4": 6.45, "B2GP-PLYP-D3(BJ)": 6.56, "CCSD(T)": 6.69}, "agreement": "They agree on its sign, and span 0.30 eV (4% of ωB97M-V's).", "of_which_eV": {"spin–orbit": 0.19}}, "adiabatic_ionisation_energy": {"eV": {"ωB97M-V": 6.66, "PBE0-D3(BJ)": 6.35, "r²SCAN-D4": 6.37, "B2GP-PLYP-D3(BJ)": 6.51, "CCSD(T)": 6.64}, "agreement": "They agree on its sign, and span 0.31 eV (5% of ωB97M-V's).", "of_which_eV": {"zero-point": 0.0, "spin–orbit": 0.25}}, "the_ion's_relaxation_from_the_neutral's_structure_in_ωB97M-V_eV": -0.13, "the_orbital_that_is_emptied_in_ωB97M-V": {"percent_on": {"Ta 6s": 81, "Ta 5d": 15}, "rms_radius_Å": 1.9, "without_that_electron_it_is_a": "quartet"}}, "attachment": {"vertical_electron_affinity": {"eV": {"ωB97M-V": 0.07, "PBE0-D3(BJ)": 0.21, "r²SCAN-D4": 0.16, "B2GP-PLYP-D3(BJ)": 0.01, "CCSD(T)": 0.18}, "agreement": "They leave its sign open, as one is within 0.05 eV of zero, and span 0.20 eV (286% of ωB97M-V's).", "of_which_eV": {"spin–orbit": -0.24}}, "adiabatic_electron_affinity": {"eV": {"ωB97M-V": 0.16, "PBE0-D3(BJ)": 0.27, "r²SCAN-D4": 0.21, "B2GP-PLYP-D3(BJ)": 0.08, "CCSD(T)": 0.26}, "agreement": "They agree on its sign, and span 0.19 eV (119% of ωB97M-V's).", "of_which_eV": {"zero-point": 0.04, "spin–orbit": -0.24}}, "anion's_vertical_detachment_energy": {"eV": {"ωB97M-V": 0.22, "PBE0-D3(BJ)": 0.34, "r²SCAN-D4": 0.27, "B2GP-PLYP-D3(BJ)": 0.16, "CCSD(T)": 0.32}, "agreement": "They agree on its sign, and span 0.18 eV (82% of ωB97M-V's).", "of_which_eV": {"spin–orbit": -0.24}}, "the_ion's_relaxation_from_the_neutral's_structure_in_ωB97M-V_eV": -0.06, "the_extra_electron's_orbital_in_the_relaxed_anion_in_ωB97M-V": {"percent_on": {"Ta 5d": 98}, "rms_radius_Å": 1.5, "without_that_electron_it_is_a": "triplet"}}, "breaking": {"a_threshold_is": "The least energy that an electron has to bring, for two parts at rest in their lowest forms. An ion can appear later than that, since no barrier or rate of breaking is calculated, and attachment happens only at the molecule's resonances, which aren't calculated either. A negative threshold means that the step gives out energy. To break a bond into neutrals or an ion pair, an electron usually has to excite the molecule first, which can take several eV more than the energy given. Only the breaks that are listed were calculated, and another, such as one within a ligand or the loss of H2 or HX, may need less.", "breaks": [{"parts": [{"species": "Ta", "name": "tantalum atom", "spins": {"Ta": "quartet", "Ta⁺": "quintet", "Ta⁻": "quintet"}, "in_ωB97M-V_eV": {"adiabatic ionisation energy": 7.71, "adiabatic electron affinity": -0.22}}, {"species": "NMe2", "name": "dimethylaminyl radical", "spins": {"NMe2": "doublet", "NMe2⁺": "singlet", "NMe2⁻": "singlet"}, "in_ωB97M-V_eV": {"adiabatic ionisation energy, to NMe2⁺ (rearranged)": 5.76, "adiabatic electron affinity": 0.47}, "notes": ["NMe2⁺ has 1 stretched or broken C–H bond (1.97 Å) and 1 new N–H contact at a bonding distance (1.02 Å).", "In the search's def2-SVP, the lowest form with the neutral's bonds is a triplet 3.2 eV higher, which may not be a minimum."]}], "thresholds": [{"bond dissociation energy at 0 K": "Ta(NMe2) → Ta + NMe2", "eV": {"ωB97M-V": 3.41, "PBE0-D3(BJ)": 3.57, "r²SCAN-D4": 3.7, "B2GP-PLYP-D3(BJ)": 3.61, "CCSD(T)": 3.56}, "agreement": "They agree on its sign, and span 0.29 eV (9% of ωB97M-V's).", "of_which_eV": {"zero-point": -0.11, "spin–orbit": -0.09}}, {"dissociative ionisation": "e⁻ + Ta(NMe2) → Ta⁺ + NMe2 + 2 e⁻", "eV": {"ωB97M-V": 11.12, "PBE0-D3(BJ)": 10.97, "r²SCAN-D4": 10.95, "B2GP-PLYP-D3(BJ)": 11.23, "CCSD(T)": 11.2}, "agreement": "They agree on its sign, and span 0.28 eV (3% of ωB97M-V's).", "of_which_eV": {"zero-point": -0.11, "spin–orbit": 0.12}, "dissociation_energy_of_Ta(NMe2)⁺_into_these_in_ωB97M-V_eV": 4.46}, {"dissociative ionisation": "e⁻ + Ta(NMe2) → Ta + NMe2⁺ (rearranged) + 2 e⁻", "eV": {"ωB97M-V": 9.16, "PBE0-D3(BJ)": 9.46, "r²SCAN-D4": 9.69, "B2GP-PLYP-D3(BJ)": 9.34, "CCSD(T)": 9.3}, "agreement": "They agree on its sign, and span 0.53 eV (6% of ωB97M-V's).", "of_which_eV": {"zero-point": 0.04, "spin–orbit": -0.09}, "dissociation_energy_of_Ta(NMe2)⁺_into_these_in_ωB97M-V_eV": 2.5}, {"dissociative attachment": "e⁻ + Ta(NMe2) → Ta⁻ + NMe2", "eV": {"ωB97M-V": 3.63, "PBE0-D3(BJ)": 3.43, "r²SCAN-D4": 3.48, "B2GP-PLYP-D3(BJ)": 3.82, "CCSD(T)": 3.58}, "agreement": "They agree on its sign, and span 0.39 eV (11% of ωB97M-V's).", "of_which_eV": {"zero-point": -0.11, "spin–orbit": 0.22}, "dissociation_energy_of_Ta(NMe2)⁻_into_these_in_ωB97M-V_eV": 3.78}, {"dissociative attachment": "e⁻ + Ta(NMe2) → Ta + NMe2⁻", "eV": {"ωB97M-V": 2.94, "PBE0-D3(BJ)": 3.17, "r²SCAN-D4": 3.3, "B2GP-PLYP-D3(BJ)": 3.15, "CCSD(T)": 3.05}, "agreement": "They agree on its sign, and span 0.36 eV (12% of ωB97M-V's).", "of_which_eV": {"zero-point": -0.18, "spin–orbit": -0.09}, "dissociation_energy_of_Ta(NMe2)⁻_into_these_in_ωB97M-V_eV": 3.1}, {"ion pair": "e⁻ + Ta(NMe2) → Ta⁻ + NMe2⁺ (rearranged) + e⁻", "eV": {"ωB97M-V": 9.38, "PBE0-D3(BJ)": 9.32, "r²SCAN-D4": 9.47, "B2GP-PLYP-D3(BJ)": 9.55, "CCSD(T)": 9.32}, "agreement": "They agree on its sign, and span 0.23 eV (2% of ωB97M-V's).", "of_which_eV": {"zero-point": 0.04, "spin–orbit": 0.22}}]}], "notes": ["In ωB97M-V the lowest dissociative ionisation here is e⁻ + Ta(NMe2) → Ta + NMe2⁺ (rearranged) + 2 e⁻, at 9.16 eV. It's the lowest in the other methods too.", "Of the thresholds given, the lowest whose ion keeps its own bonds is e⁻ + Ta(NMe2) → Ta⁺ + NMe2 + 2 e⁻, at 11.12 eV.", "In ωB97M-V the lowest dissociative attachment here is e⁻ + Ta(NMe2) → Ta + NMe2⁻, at 2.94 eV. It's the lowest in the other methods too."]}, "structures": [{"species": "Ta(NMe2)", "spin": "triplet", "⟨S²⟩_in_ωB97M-V": 2.04, "spins_relaxed": ["singlet", "triplet", "quintet"], "electronic_energies_of_other_low_spins_over_this_one_eV": {"singlet": {"ωB97M-V": 0.32, "PBE0-D3(BJ)": 0.33, "r²SCAN-D4": 0.37, "B2GP-PLYP-D3(BJ)": 0.34, "note": "This is a mixture of spins (⟨S²⟩ is 1.04 in ωB97M-V), so the pure singlet's gap may differ much. It's probably about twice as large."}, "quintet": {"ωB97M-V": 0.55, "PBE0-D3(BJ)": 0.16, "r²SCAN-D4": 0.18, "B2GP-PLYP-D3(BJ)": 0.49}}, "in_ωB97X-D3(BJ)": {"parts": [{"part": "Ta", "count": 1, "Hirshfeld_charge_e": 0.1, "Hirshfeld_spin": 1.93}, {"part": "NMe2", "count": 1, "distances_Å": {"Ta–N": 1.93}, "Hirshfeld_charge_e": -0.1, "Hirshfeld_spin": 0.07}], "zero_point_energy_eV": 2.227, "atoms_Å": "Ta 0.000 0.000 0.000; C -0.064 1.708 2.450; N -0.801 1.146 1.330; C -2.202 1.531 1.312; H -0.489 1.379 3.406; H -0.082 2.804 2.423; H 0.979 1.383 2.412; H -2.311 2.620 1.237; H -2.715 1.195 2.222; H -2.704 1.079 0.452"}}, {"species": "Ta(NMe2)⁺", "spin": "quartet", "⟨S²⟩_in_ωB97M-V": 3.77, "spins_relaxed": ["doublet", "quartet"], "electronic_energies_of_other_low_spins_over_this_one_eV": {"doublet": {"ωB97M-V": 0.03, "PBE0-D3(BJ)": 0.3, "r²SCAN-D4": 0.23, "B2GP-PLYP-D3(BJ)": 0.1, "note": "This is a mixture of spins (⟨S²⟩ is 1.10 in ωB97M-V), so the pure doublet's gap may differ much."}}, "starts_relaxed": {"by the learned potential": 20, "by DFT": 5}, "in_ωB97X-D3(BJ)": {"parts": [{"part": "Ta", "count": 1, "Hirshfeld_charge_e": 0.79, "Hirshfeld_spin": 2.91}, {"part": "NMe2", "count": 1, "distances_Å": {"Ta–N": 1.869}, "Hirshfeld_charge_e": 0.21, "Hirshfeld_spin": 0.09}], "zero_point_energy_eV": 2.231, "atoms_Å": "Ta 0.000 0.000 0.000; C 0.467 1.668 2.612; N -0.261 1.099 1.488; C -1.688 1.423 1.374; H 0.024 1.330 3.552; H 0.426 2.760 2.567; H 1.507 1.347 2.570; H -1.844 2.494 1.236; H -2.251 1.049 2.232; H -2.123 0.925 0.475"}}, {"species": "Ta(NMe2)⁻", "spin": "quartet", "⟨S²⟩_in_ωB97M-V": 3.8, "spins_relaxed": ["doublet", "quartet", "sextet"], "electronic_energies_of_other_low_spins_over_this_one_eV": {"doublet": {"ωB97M-V": 0.58, "PBE0-D3(BJ)": 0.53, "r²SCAN-D4": 0.34, "B2GP-PLYP-D3(BJ)": 0.56, "note": "This is a mixture of spins (⟨S²⟩ is 1.76 in ωB97M-V), so the pure doublet's gap may differ much."}}, "starts_relaxed": {"by the learned potential": 24, "by DFT": 5}, "in_ωB97X-D3(BJ)": {"parts": [{"part": "Ta", "count": 1, "Hirshfeld_charge_e": -0.61, "Hirshfeld_spin": 2.9}, {"part": "NMe2", "count": 1, "distances_Å": {"Ta–N": 2.01}, "Hirshfeld_charge_e": -0.39, "Hirshfeld_spin": 0.1}], "zero_point_energy_eV": 2.189, "atoms_Å": "Ta 0.000 0.000 0.000; C -0.085 1.745 2.497; N -0.824 1.193 1.393; C -2.211 1.576 1.385; H -0.488 1.423 3.474; H -0.088 2.850 2.493; H 0.958 1.414 2.440; H -2.343 2.671 1.314; H -2.743 1.242 2.294; H -2.710 1.123 0.521"}}], "notes_on_the_results": {"doubts": ["In the reference determinant of B2GP-PLYP-D3(BJ), Ta(NMe2) is a mixture of spins (⟨S²⟩ is 2.19, against 2.00 for a pure triplet), which makes B2GP-PLYP-D3(BJ) less sure.", "The doublet of Ta(NMe2)⁺ lies too close to its quartet to be sure of its spin.", "The lowest state of Ta(NMe2)⁺ at the neutral's structure differs from the neutral's by more than one electron's orbital, so a spectrum's first strong band may be another's.", "In the reference determinant of B2GP-PLYP-D3(BJ), Ta(NMe2) at the anion's structure is a mixture of spins (⟨S²⟩ is 2.22, against 2.00 for a pure triplet), which makes B2GP-PLYP-D3(BJ) less sure."]}, "run_times": ["ωB97X-D3(BJ) relaxations of a neutral species, with its vibrations, and its single points in four functionals and with spin–orbit coupling, and its ions at that structure, its Hartree–Fock orbitals and its dipole in small fields, in PySCF, 3 runs (1 to 10 atoms): 184 to 2,216 s each on 4 vCPUs (AMD EPYC).", "CCSD(T) in a quadruple-zeta basis, in PySCF, 6 runs (10 atoms): 832 to 1,419 s each on 8 vCPUs (AMD EPYC).", "search over the ions' shapes, conformers and spins, with the learned potential OrbMol-v2, 2 runs (9 to 10 atoms): 31 to 78 s each on 4 vCPUs (AMD EPYC).", "ωB97X-D3(BJ) relaxations of a cation, with its vibrations, and its single points in four functionals and with spin–orbit coupling, in PySCF, 3 runs (1 to 10 atoms): 76 to 1,199 s each on 4 vCPUs (AMD EPYC, Intel Xeon).", "ωB97X-D3(BJ) relaxations of an anion, with its vibrations, and its single points in four functionals and with spin–orbit coupling, in PySCF, 3 runs (1 to 10 atoms): 102 to 1,704 s each on 4 vCPUs (AMD EPYC).", "CCSD(T) in a quadruple-zeta basis, in PySCF, 6 runs (1 to 9 atoms): 41 to 250 s each on 4 vCPUs (AMD EPYC, Intel Xeon)."]}